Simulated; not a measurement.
{"material": "Si₀.₇₈₁₂₅Ge₀.₀₉₃₇₅Sn₀.₁₂₅/Si₀.₆₂₅Ge₀.₂₅Sn₀.₁₂₅ on Si₀.₂₅Ge₀.₇₅(001)", "family": "junctions of silicon, germanium and tin", "design": {"substrate": "Si0.25Ge0.75", "face": "001", "first": "Si0.78125Ge0.09375Sn0.125", "second": "Si0.625Ge0.25Sn0.125"}, "junction": "Si₀.₇₈₁₂₅Ge₀.₀₉₃₇₅Sn₀.₁₂₅/Si₀.₆₂₅Ge₀.₂₅Sn₀.₁₂₅ on Si₀.₂₅Ge₀.₇₅(001)", "substrate": "Si0.25Ge0.75", "face": "001", "method": "VASP 6.6.1. Each layer is strained to the substrate's lattice and relaxed in r²SCAN+rVV10. Its band edges are HSE06's, plus the shift that spin–orbit coupling gives the valence edge in r²SCAN. A superlattice of the two, relaxed in r²SCAN, lines them up. An alloy's conduction edge is the centre of its lowest unfolded valley. In both layers, high levels have a lower weight in that centre, which falls to nothing between 1.2 and 1.6 eV above the mean energy of the lower half of the valley's weight. In both layers, the small cell gives only each valley's mean over its equivalent points, which is split as the same strain splits it in the parent crystals, by their HSE06 runs. A parent with no gap, or with no run under this sign of strain, takes a similar crystal's splitting. In group IV, X keeps the small cell's own splitting. An alloy's valence edge comes from the centre of its cell's three top levels, split again by the standard three-band formula, with its parents' calculated splitting under this strain and the cell's own strength of spin–orbit coupling.", "check_against_measurements": {"summary": "Against 19 measured junctions on (001), the barrier for holes missed by 0.10 eV on average, which passed narrowly. Most were measured by only one laboratory each, 17 have pure silicon as one side, and only three differ in tin, by up to 10%. The four barriers for electrons all join silicon to alloys with at most 35% germanium, so those in germanium-rich or tin alloys are unchecked, as are junctions of germanium with its tin alloys, the (110) face and the gaps.", "properties": {"barrier for holes": {"bar": "met", "least_change_taken_as_resolved": "0.2 eV"}, "barrier for electrons": {"bar": "missed, with only four measured junctions against the six needed, though those were 0.05 eV off on average", "least_change_taken_as_resolved": "0.2 eV"}}}, "limits": "The atoms are at rest and the interfaces abrupt. Each layer is taken as coherent and uniform, whether or not it could be grown so. This method's gaps are mostly too small, by up to about 0.3 eV in cubic III–V compounds, 0.5 in cubic II–VI ones and 0.9 in ZnO, so it can close a narrow gap that is really open. Against the centre of the top levels in cells of 256 atoms, in r²SCAN without spin–orbit coupling, an alloy's valence edge was mostly within 0.04 eV, but up to 0.12 too low in alloys of very unlike anions, whose highest, partly localised level lay up to 0.18 above it. The small cell also mixes the valleys, so the conduction edge can lie 0.3 eV or more above the cell's lowest level, and is then uncertain by about 0.1. The check against measurements was made without the lower weight of high levels or the parents' splitting of the valleys, so it doesn't test those steps.", "definition": "A barrier is the step in energy that a carrier meets in passing from the first layer into the second, as the mean of the superlattice's two interfaces. For electrons it is the second layer's conduction edge less the first's, and for holes the first layer's valence edge less the second's.", "barriers_eV": {"HSE06": {"electrons": 0.051, "holes": -0.13}, "HSE06 with spin–orbit coupling": {"electrons": 0.051, "holes": -0.147}}, "alignment_as_calculated": "of type II, with electrons in the first layer and holes in the second, whose edges lie 0.75 eV apart, though its smaller barrier is near enough to zero for the method's error to change the type", "first_layer": {"material": "Si0.78125Ge0.09375Sn0.125", "cell": "one special quasirandom structure of 32 atoms", "unstrained_a_by_Vegards_law_A": 5.59, "mean_strain_in_plane_percent": 0.11, "strain_along_growth_axis_percent": -0.23, "mean_tensile_stress_in_plane_GPa": 0.4, "mean_bond_lengths_A": {"Ge–Ge": 2.437, "Ge–Sn": 2.59, "Si–Ge": 2.422, "Si–Si": 2.371, "Si–Sn": 2.546, "Sn–Sn": 2.71}, "band_gap_eV": {"HSE06": 0.961, "HSE06 with spin–orbit coupling": 0.9}, "HSE06_valleys_above_conduction_edge_eV": {"Δ": [0.02, 0.02, 0.0], "X": [0.11, 0.08, 0.02], "L": [0.65, 0.65, 0.65, 0.65], "Γ": [1.7]}, "splitting_of_top_two_valence_bands_from_its_parents_under_this_strain_eV": 0.009, "small_cells_own_highest_level_above_the_valence_edge_eV": 0.064, "structure_before_relaxing": {"cell_A": [[7.914, 0.0, 0.0], [0.0, 7.914, 0.0], [0.0, 0.0, 11.169]], "symbols": ["Sn", "Si", "Si", "Si", "Sn", "Ge", "Si", "Si", "Si", "Si", "Si", "Si", "Si", "Si", "Si", "Sn", "Sn", "Si", "Si", "Si", "Ge", "Si", "Ge", "Si", "Si", "Si", "Si", "Si", "Si", "Si", "Si", "Si"], "positions_A": [[0.0, 0.0, 0.698], [1.978, 0.0, 2.094], [1.978, 1.978, 3.49], [0.0, 1.978, 4.886], [0.0, 0.0, 6.282], [1.978, 0.0, 7.678], [1.978, 1.978, 9.075], [0.0, 1.978, 10.471], [0.0, 3.957, 0.698], [1.978, 3.957, 2.094], [1.978, 5.935, 3.49], [0.0, 5.935, 4.886], [0.0, 3.957, 6.282], [1.978, 3.957, 7.678], [1.978, 5.935, 9.075], [0.0, 5.935, 10.471], [3.957, 0.0, 0.698], [5.935, 0.0, 2.094], [5.935, 1.978, 3.49], [3.957, 1.978, 4.886], [3.957, 0.0, 6.282], [5.935, 0.0, 7.678], [5.935, 1.978, 9.075], [3.957, 1.978, 10.471], [3.957, 3.957, 0.698], [5.935, 3.957, 2.094], [5.935, 5.935, 3.49], [3.957, 5.935, 4.886], [3.957, 3.957, 6.282], [5.935, 3.957, 7.678], [5.935, 5.935, 9.075], [3.957, 5.935, 10.471]]}, "structure_after_relaxing": {"cell_A": [[7.914, 0.0, 0.0], [0.0, 7.914, 0.0], [0.0, 0.0, 11.155]], "symbols": ["Sn", "Si", "Si", "Si", "Sn", "Ge", "Si", "Si", "Si", "Si", "Si", "Si", "Si", "Si", "Si", "Sn", "Sn", "Si", "Si", "Si", "Ge", "Si", "Ge", "Si", "Si", "Si", "Si", "Si", "Si", "Si", "Si", "Si"], "positions_A": [[0.006, 0.108, 0.806], [2.006, 0.005, 2.334], [2.012, 2.035, 3.536], [-0.002, 2.114, 4.81], [-0.017, -0.008, 6.25], [2.087, 0.026, 7.759], [1.996, 2.073, 9.062], [0.022, 2.107, 10.401], [0.0, 3.858, 0.796], [2.011, 3.937, 2.087], [1.995, 5.867, 3.514], [0.002, 5.792, 4.803], [0.003, 3.958, 6.261], [1.999, 3.945, 7.585], [2.106, 5.858, 8.961], [-0.008, 5.831, 10.367], [3.952, -0.01, 0.697], [5.91, 0.008, 2.325], [5.904, 2.037, 3.531], [3.961, 2.033, 4.882], [3.978, 0.02, 6.222], [5.824, -0.001, 7.732], [5.916, 2.046, 9.041], [3.934, 2.116, 10.416], [3.958, 3.954, 0.7], [5.905, 3.932, 2.083], [5.922, 5.865, 3.508], [3.958, 5.88, 4.881], [3.954, 3.941, 6.243], [5.915, 3.968, 7.562], [5.8, 5.883, 8.937], [3.959, 5.788, 10.385]]}}, "second_layer": {"material": "Si0.625Ge0.25Sn0.125", "cell": "one special quasirandom structure of 32 atoms", "unstrained_a_by_Vegards_law_A": 5.624, "mean_strain_in_plane_percent": -0.5, "strain_along_growth_axis_percent": 0.2, "mean_tensile_stress_in_plane_GPa": -0.6, "mean_bond_lengths_A": {"Ge–Ge": 2.476, "Ge–Sn": 2.567, "Si–Ge": 2.405, "Si–Si": 2.369, "Si–Sn": 2.542, "Sn–Sn": 2.692}, "band_gap_eV": {"HSE06": 0.881, "HSE06 with spin–orbit coupling": 0.803}, "HSE06_valleys_above_conduction_edge_eV": {"Δ": [0.0, 0.0, 0.09], "X": [0.12, 0.11, 0.06], "L": [0.49, 0.49, 0.49, 0.49], "Γ": [1.48]}, "splitting_of_top_two_valence_bands_from_its_parents_under_this_strain_eV": 0.042, "small_cells_own_highest_level_above_the_valence_edge_eV": 0.058, "structure_before_relaxing": {"cell_A": [[7.914, 0.0, 0.0], [0.0, 7.914, 0.0], [0.0, 0.0, 11.301]], "symbols": ["Ge", "Si", "Si", "Si", "Si", "Si", "Si", "Si", "Ge", "Ge", "Si", "Si", "Sn", "Si", "Si", "Si", "Si", "Sn", "Ge", "Sn", "Si", "Si", "Si", "Si", "Ge", "Si", "Sn", "Ge", "Si", "Si", "Ge", "Ge"], "positions_A": [[0.0, 0.0, 0.706], [1.978, 0.0, 2.119], [1.978, 1.978, 3.532], [0.0, 1.978, 4.944], [0.0, 0.0, 6.357], [1.978, 0.0, 7.769], [1.978, 1.978, 9.182], [0.0, 1.978, 10.595], [0.0, 3.957, 0.706], [1.978, 3.957, 2.119], [1.978, 5.935, 3.532], [0.0, 5.935, 4.944], [0.0, 3.957, 6.357], [1.978, 3.957, 7.769], [1.978, 5.935, 9.182], [0.0, 5.935, 10.595], [3.957, 0.0, 0.706], [5.935, 0.0, 2.119], [5.935, 1.978, 3.532], [3.957, 1.978, 4.944], [3.957, 0.0, 6.357], [5.935, 0.0, 7.769], [5.935, 1.978, 9.182], [3.957, 1.978, 10.595], [3.957, 3.957, 0.706], [5.935, 3.957, 2.119], [5.935, 5.935, 3.532], [3.957, 5.935, 4.944], [3.957, 3.957, 6.357], [5.935, 3.957, 7.769], [5.935, 5.935, 9.182], [3.957, 5.935, 10.595]]}, "structure_after_relaxing": {"cell_A": [[7.914, 0.0, 0.0], [0.0, 7.914, 0.0], [0.0, 0.0, 11.27]], "symbols": ["Ge", "Si", "Si", "Si", "Si", "Si", "Si", "Si", "Ge", "Ge", "Si", "Si", "Sn", "Si", "Si", "Si", "Si", "Sn", "Ge", "Sn", "Si", "Si", "Si", "Si", "Ge", "Si", "Sn", "Ge", "Si", "Si", "Ge", "Ge"], "positions_A": [[0.142, -0.007, 0.543], [1.992, -0.009, 2.076], [1.891, 1.926, 3.429], [0.053, 1.876, 4.872], [0.028, 0.031, 6.361], [1.958, 0.01, 7.798], [1.99, 1.979, 9.151], [0.03, 1.985, 10.467], [0.004, 3.95, 0.621], [1.951, 3.964, 2.137], [1.977, 5.985, 3.523], [0.132, 6.056, 4.968], [0.046, 3.939, 6.377], [2.066, 3.955, 7.903], [1.954, 5.938, 9.147], [0.044, 5.916, 10.503], [3.806, 0.039, 0.597], [5.916, 0.064, 1.948], [6.039, 2.064, 3.507], [3.919, 1.991, 4.984], [3.937, -0.063, 6.498], [5.959, 0.013, 7.746], [5.913, 1.952, 9.167], [3.915, 1.945, 10.513], [3.956, 3.907, 0.681], [5.967, 3.889, 2.014], [5.928, 5.854, 3.603], [3.821, 5.928, 5.092], [3.916, 4.024, 6.522], [5.85, 3.945, 7.85], [5.958, 5.961, 9.17], [3.907, 5.96, 10.553]]}}, "superlattice_before_relaxing": {"cell_A": [[7.914, 0.0, 0.0], [0.0, 7.914, 0.0], [0.0, 0.0, 33.637]], "symbols": ["Sn", "Si", "Si", "Si", "Sn", "Ge", "Si", "Si", "Si", "Si", "Si", "Si", "Si", "Si", "Si", "Sn", "Sn", "Si", "Si", "Si", "Ge", "Si", "Ge", "Si", "Si", "Si", "Si", "Si", "Si", "Si", "Si", "Si", "Sn", "Si", "Si", "Si", "Si", "Si", "Si", "Si", "Sn", "Si", "Si", "Si", "Si", "Si", "Si", "Si", "Ge", "Si", "Si", "Si", "Si", "Si", "Si", "Si", "Ge", "Ge", "Si", "Si", "Sn", "Si", "Si", "Si", "Si", "Sn", "Ge", "Sn", "Si", "Si", "Si", "Si", "Ge", "Si", "Sn", "Ge", "Si", "Si", "Ge", "Ge", "Ge", "Si", "Si", "Si", "Ge", "Ge", "Si", "Si", "Si", "Sn", "Ge", "Sn", "Ge", "Si", "Sn", "Ge"], "positions_A": [[0.006, 0.108, 0.806], [2.006, 0.005, 2.334], [2.012, 2.035, 3.536], [7.912, 2.114, 4.81], [7.896, 7.906, 6.25], [2.087, 0.026, 7.759], [1.996, 2.073, 9.062], [0.022, 2.107, 10.401], [0.0, 3.858, 0.796], [2.011, 3.937, 2.087], [1.995, 5.867, 3.514], [0.002, 5.792, 4.803], [0.003, 3.958, 6.261], [1.999, 3.945, 7.585], [2.106, 5.858, 8.961], [7.905, 5.831, 10.367], [3.952, 7.904, 0.697], [5.91, 0.008, 2.325], [5.904, 2.037, 3.531], [3.961, 2.033, 4.882], [3.978, 0.02, 6.222], [5.824, 7.913, 7.732], [5.916, 2.046, 9.041], [3.934, 2.116, 10.416], [3.958, 3.954, 0.7], [5.905, 3.932, 2.083], [5.922, 5.865, 3.508], [3.958, 5.88, 4.881], [3.954, 3.941, 6.243], [5.915, 3.968, 7.562], [5.8, 5.883, 8.937], [3.959, 5.788, 10.385], [0.006, 0.108, 11.96], [2.006, 0.005, 13.489], [2.012, 2.035, 14.69], [7.912, 2.114, 15.965], [0.0, 3.858, 11.951], [2.011, 3.937, 13.241], [1.995, 5.867, 14.669], [0.002, 5.792, 15.957], [3.952, 7.904, 11.851], [5.91, 0.008, 13.48], [5.904, 2.037, 14.686], [3.961, 2.033, 16.037], [3.958, 3.954, 11.855], [5.905, 3.932, 13.237], [5.922, 5.865, 14.663], [3.958, 5.88, 16.035], [0.142, 7.907, 17.275], [1.992, 7.905, 18.808], [1.891, 1.926, 20.161], [0.053, 1.876, 21.604], [0.028, 0.031, 23.093], [1.958, 0.01, 24.53], [1.99, 1.979, 25.883], [0.03, 1.985, 27.199], [0.004, 3.95, 17.353], [1.951, 3.964, 18.868], [1.977, 5.985, 20.255], [0.132, 6.056, 21.7], [0.046, 3.939, 23.109], [2.066, 3.955, 24.635], [1.954, 5.938, 25.879], [0.044, 5.916, 27.235], [3.806, 0.039, 17.329], [5.916, 0.064, 18.68], [6.039, 2.064, 20.239], [3.919, 1.991, 21.716], [3.937, 7.851, 23.23], [5.959, 0.013, 24.478], [5.913, 1.952, 25.899], [3.915, 1.945, 27.245], [3.956, 3.907, 17.413], [5.967, 3.889, 18.746], [5.928, 5.854, 20.335], [3.821, 5.928, 21.824], [3.916, 4.024, 23.254], [5.85, 3.945, 24.582], [5.958, 5.961, 25.902], [3.907, 5.96, 27.285], [0.142, 7.907, 28.545], [1.992, 7.905, 30.078], [1.891, 1.926, 31.431], [0.053, 1.876, 32.874], [0.004, 3.95, 28.623], [1.951, 3.964, 30.139], [1.977, 5.985, 31.525], [0.132, 6.056, 32.97], [3.806, 0.039, 28.599], [5.916, 0.064, 29.95], [6.039, 2.064, 31.509], [3.919, 1.991, 32.986], [3.956, 3.907, 28.683], [5.967, 3.889, 30.016], [5.928, 5.854, 31.605], [3.821, 5.928, 33.094]]}, "superlattice_after_relaxing": {"cell_A": [[7.914, 0.0, 0.0], [0.0, 7.914, 0.0], [0.0, 0.0, 33.637]], "symbols": ["Sn", "Si", "Si", "Si", "Sn", "Ge", "Si", "Si", "Si", "Si", "Si", "Si", "Si", "Si", "Si", "Sn", "Sn", "Si", "Si", "Si", "Ge", "Si", "Ge", "Si", "Si", "Si", "Si", "Si", "Si", "Si", "Si", "Si", "Sn", "Si", "Si", "Si", "Si", "Si", "Si", "Si", "Sn", "Si", "Si", "Si", "Si", "Si", "Si", "Si", "Ge", "Si", "Si", "Si", "Si", "Si", "Si", "Si", "Ge", "Ge", "Si", "Si", "Sn", "Si", "Si", "Si", "Si", "Sn", "Ge", "Sn", "Si", "Si", "Si", "Si", "Ge", "Si", "Sn", "Ge", "Si", "Si", "Ge", "Ge", "Ge", "Si", "Si", "Si", "Ge", "Ge", "Si", "Si", "Si", "Sn", "Ge", "Sn", "Ge", "Si", "Sn", "Ge"], "positions_A": [[0.032, 0.028, 0.731], [1.944, 0.013, 2.402], [1.977, 2.039, 3.595], [7.899, 2.122, 4.869], [7.891, 7.916, 6.307], [2.102, 0.032, 7.785], [2.004, 2.077, 9.091], [0.016, 2.103, 10.412], [0.075, 3.956, 0.752], [1.981, 3.956, 2.19], [1.97, 5.887, 3.593], [0.003, 5.795, 4.889], [0.001, 3.956, 6.319], [2.012, 3.938, 7.608], [2.115, 5.853, 8.982], [7.897, 5.83, 10.372], [3.947, 7.855, 0.878], [5.989, -0.015, 2.354], [5.945, 2.054, 3.512], [3.979, 2.036, 4.868], [3.99, 0.032, 6.234], [5.813, 7.917, 7.764], [5.908, 2.046, 9.065], [3.938, 2.12, 10.443], [3.91, 4.018, 0.854], [5.953, 3.986, 2.079], [5.96, 5.869, 3.564], [3.968, 5.889, 4.905], [3.962, 3.937, 6.249], [5.907, 3.965, 7.591], [5.79, 5.882, 8.952], [3.965, 5.777, 10.408], [0.001, 0.105, 11.971], [2.012, -0.007, 13.479], [2.002, 2.042, 14.645], [7.956, 2.011, 15.971], [-0.023, 3.854, 11.952], [1.989, 3.933, 13.212], [1.982, 5.842, 14.636], [0.02, 5.872, 15.953], [3.951, 7.899, 11.849], [5.897, 0.008, 13.481], [5.898, 2.0, 14.74], [3.898, 2.006, 16.037], [3.969, 3.95, 11.888], [5.913, 3.919, 13.296], [5.919, 5.886, 14.684], [3.923, 5.879, 16.013], [0.144, 7.885, 17.25], [1.997, 7.877, 18.78], [1.894, 1.907, 20.136], [0.054, 1.861, 21.578], [0.029, 0.035, 23.081], [1.961, 0.015, 24.502], [1.996, 1.965, 25.864], [0.025, 1.974, 27.155], [0.001, 3.955, 17.397], [1.944, 3.975, 18.9], [1.974, 5.989, 20.266], [0.133, 6.061, 21.706], [0.045, 3.927, 23.094], [2.07, 3.952, 24.625], [1.961, 5.955, 25.851], [0.044, 5.935, 27.188], [3.79, -0.014, 17.257], [5.897, 0.043, 18.634], [6.033, 2.035, 20.219], [3.916, 1.983, 21.697], [3.936, 7.852, 23.211], [5.956, 0.017, 24.448], [5.907, 1.939, 25.872], [3.918, 1.92, 27.228], [3.953, 3.94, 17.476], [5.969, 3.892, 18.781], [5.933, 5.869, 20.341], [3.822, 5.929, 21.819], [3.914, 4.017, 23.236], [5.843, 3.94, 24.567], [5.954, 5.974, 25.87], [3.909, 5.993, 27.267], [0.131, 7.911, 28.523], [1.95, 7.909, 30.093], [1.865, 1.989, 31.389], [0.065, 2.13, 32.885], [0.003, 3.954, 28.532], [1.949, 3.959, 30.024], [1.946, 5.916, 31.459], [0.151, 5.811, 32.966], [3.816, 0.046, 28.648], [5.95, 0.077, 30.002], [6.082, 2.162, 31.461], [3.93, 2.094, 32.866], [3.954, 3.911, 28.599], [5.966, 3.913, 29.899], [5.955, 5.794, 31.572], [3.8, 5.814, 32.971]]}, "run_times": ["r²SCAN+rVV10 relaxation of a strained layer in VASP, 2 runs (32 atoms): 1,171 to 1,750 s each on 16 vCPUs (AMD EPYC, Intel Xeon).", "r²SCAN and HSE06 levels of a strained layer in VASP, 2 runs (32 atoms): 776 to 1,218 s each on 16 vCPUs (AMD EPYC, Intel Xeon).", "r²SCAN levels of a strained layer, without and with spin–orbit coupling, in VASP, 2 runs (32 atoms): 364 to 765 s each on 16 vCPUs (AMD EPYC, Intel Xeon).", "r²SCAN relaxation of the superlattice in VASP (96 atoms): 737 s on 60 vCPUs (Intel Xeon)."]}